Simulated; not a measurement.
{"fragment": "CH3C(CH)C(CH2)CH3", "formula": "C6H9", "face": "Ru(10-11)", "about": "Part of a network of reactions for the thermal atomic layer deposition of Ru on itself. The slab was cut from the crystal at rev-vdW-DF2's lattice (a = 2.711, c = 4.276 Å), and is 6.5 Å thick, with its lowest 50% of atoms held. In rev-vdW-DF2 its surface energy is 10% above that of the lowest face that was tried, (0001). In rev-vdW-DF2's tests of this slab with Cl, CO and an adatom, a finer k-mesh than the energies' moved an energy of adsorption by up to 0.02 eV (1.0%), a wider cell (where the site was the same) by 0.008 eV (0.4%), and more held layers by 0.09 eV (4.8%), where the percentages are of those energies' mean size.", "method": "Plane-wave PAW DFT. rev-vdW-DF2 made the structures and vibrations, from starts that learned potentials proposed, and r²SCAN+rVV10, optB88-vdW and RPBE are single points on those structures. optB88-vdW is close kin to rev-vdW-DF2, so their agreement shows little, and RPBE has no dispersion, so it binds large fragments too weakly. A star marks what is adsorbed. Each fragment is alone in its cell on a clean face, where a film that grows is crowded and rough. Energies are electronic, with no zero-point energy unless they say so. The slab is Ru56, with its lowest 28 atoms held, in a cell of 0.93 nm² by 25 Å, with a dipole correction. Its k-mesh is 2×2 shifted for structures and 3×3 for energies, which are extrapolated from a Gaussian smearing of 0.2 eV. Each energy had a search for lower electronic states. rev-vdW-DF2's also tested for a magnet, and the other methods have spin only where it found one. Free molecules and solids were relaxed in rev-vdW-DF2 too, in cells and meshes of their own, and each method has one cutoff for them and the slab. Atoms count as bonded within 1.22 times the sum of their covalent radii plus 0.1 Å, and hollows of different stacking aren't told apart. Wavenumbers are with the slab held still, so by the reduced mass the stretch of a bond to one of its atoms is too low, by up to about half where that atom is much the lighter.", "search": "The learned potential PET-MAD relaxed 112 starts, which were made by docking it at random sites. It then tried 96 changes to the lowest. Another learned potential relaxed 144 more starts. DFT relaxed 5 of the proposed structures.", "known_errors": ["Against 9 binding energies of H, O and small molecules on Ru, Rh and Ir, derived from measurements, the mean absolute error was 0.33 eV (29% of the mean size) in rev-vdW-DF2, 0.49 (43%) in r²SCAN+rVV10, 0.33 (29%) in optB88-vdW and 0.29 (25%) in RPBE. In rev-vdW-DF2, all of them were too strong. RPBE's error is mostly that of NH₃ and two alkanes, which it binds too weakly or not at all. In rev-vdW-DF2, 7 differences between them of over 0.2 eV (0.61 on average) were 25% off, and 100% had the right sign. So rev-vdW-DF2 missed our pass mark (0.2 eV and 25%, with differences under 50% off and 85% right in sign). Trends between faces are barely tested. No measured case had a halogen, a precursor or a large ligand, or was on Mo or a compound.", "A random 75 early fragments were searched again, about three times as hard and from another seed. In rev-vdW-DF2 that found a state over 0.1 eV lower (3% of a mean formation energy) in 6 of them, by at most 0.8 eV. The larger ones among them had had about 50 to 65 starts on PET-MAD, where later ones have 112."], "first_starts_that_became_something_else_on_PET-MAD": {"cyclo[C(CH2)(CH3)C(CH3)CH]*": 1, "CH3C(CH)C(CH)CH3* + H*": 1}, "formation_energy_eV": {"reaction": "6 CH4(g) → CH3C(CH)C(CH2)CH3* + 7.5 H2(g)", "rev-vdW-DF2": 3.29, "r²SCAN+rVV10": 3.63, "optB88-vdW": 3.48, "RPBE": 5.76, "range": "2.47 eV, 61% of their mean size (0.34 eV without RPBE)", "signs": "agree"}, "in_rev-vdW-DF2": {"bonded": "C to 3 Ru; C to 1 Ru (×2); C to 2 Ru; H to 1 Ru", "bonds_to_the_slab_Å": {"C1–Ru(s)": [2.04, 2.16, 2.29], "C3–Ru(s)": [2.18], "C8–Ru(s)": [2.15], "C9–Ru(s)": [2.25, 2.31], "H11–Ru(s)": [1.98]}, "own_bonds_Å": {"C1–H2": 1.14, "C1–C3": 1.44, "C3–C4": 1.51, "C3–C8": 1.5, "C8–C9": 1.46, "C9–H11": 1.15, "C8–C12": 1.51}, "bader_charge_e": -0.67, "bader_charges_e": {"C1": -0.41, "C3": -0.07, "C4": 0.02, "C8": -0.07, "C9": -0.26, "C12": 0.02}, "work_function_eV": {"clean": 5.2, "with_it": 4.27}, "d_band_centre_of_the_bonded_atoms_when_clean_eV": -1.38, "largest_move_of_a_slab_atom_Å": 0.1, "wavenumbers_cm-1": "112 116 136 175 191 231 241 276 316 333 386 441 522 555 558 679 688 726 881 947 955 981 989 1030 1062 1115 1190 1242 1267 1331 1338 1347 1405 1415 1423 1428 2451 2536 2873 2908 2919 2953 2982 2988 3018", "poses_and_their_eV_above_it_on_the_structures_mesh": [["C to 3 Ru; C to 1 Ru (×2); C to 2 Ru; H to 1 Ru", 0.0], ["C to 3 Ru; H to 1 Ru (×2); C to 1 Ru (×2); C to 2 Ru", 0.06], ["C to 3 Ru; C to 1 Ru (×3)", 0.1], ["C to 3 Ru; C to 1 Ru (×2); C to 2 Ru; H to 1 Ru", 0.11], ["C to 2 Ru (×2); C to 1 Ru (×2); H to 1 Ru", 0.24]], "structure_Å": "C1 0.00 0.00 1.40; H2 0.46 -0.90 1.94; C3 0.21 1.27 2.04; C4 1.14 1.39 3.23; H5 1.63 2.38 3.28; H6 0.58 1.25 4.17; H7 1.94 0.63 3.19; C8 -0.89 2.30 1.92; C9 -0.47 3.67 1.68; H10 -1.08 4.48 2.13; H11 0.63 3.87 1.93; C12 -2.13 2.04 2.74; H13 -2.94 2.75 2.50; H14 -1.90 2.16 3.82; H15 -2.50 1.02 2.58; Ru(s) -1.15 -0.10 -0.27; Ru(s) 1.12 1.27 0.06; Ru(s) 1.07 -1.50 0.04; Ru(s) -1.17 2.63 -0.19; Ru(s) 1.09 4.02 0.02"}, "run_times": ["a search for a fragment's poses with the learned potential PET-MAD (71 atoms): 436 s on 16 vCPUs (Intel Xeon).", "relaxations with a learned potential, and not DFT (71 atoms): 23 s on one shared H100.", "rev-vdW-DF2 relaxation of a slab, 6 runs (56 to 71 atoms): 27 to 259 s each on 16 vCPUs (AMD EPYC, Intel Xeon).", "rev-vdW-DF2 single point on a slab, with a search for lower electronic states, 3 runs (56 to 71 atoms): 19 to 406 s each on 16 vCPUs (AMD EPYC, Intel Xeon).", "r²SCAN+rVV10 single point on a slab, with a search for lower electronic states, 2 runs (56 to 71 atoms): 107 to 253 s each on 16 vCPUs (AMD EPYC, Intel Xeon).", "optB88-vdW single point on a slab, with a search for lower electronic states, 2 runs (56 to 71 atoms): 68 to 170 s each on 16 vCPUs (Intel Xeon).", "RPBE single point on a slab, with a search for lower electronic states, 2 runs (56 to 71 atoms): 29 to 34 s each on 16 vCPUs (AMD EPYC).", "rev-vdW-DF2 force constants of an adsorbate by finite differences in the DFT code, 3 runs (71 atoms): 364 to 417 s each on 16 vCPUs (AMD EPYC)."]}